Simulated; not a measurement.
{"material": "Co(0001) on Mo₂C(110) (ζ-Fe₂N structure)", "family": "metal films on ceramics with which they would react", "design": {"metal": "Co(0001)", "substrate": "Mo2C(110)"}, "interface": "Co(0001) on Mo₂C(110) (ζ-Fe₂N structure)", "metal_structure": "hcp", "model": "A clean film on a clean face, at 0 K. It is strained to a common cell with at least six of its atoms to a layer, and never to a smaller one or a multiple of that, even where the two lattices match, so it usually meets the face at many different sites. The work of adhesion is the work to part them, or twice the metal's surface energy if that is less. The contact angle follows from it by the Young–Dupré equation.", "method": "r²SCAN+rVV10 with PAW at 450 eV, in the DFT code. The learned potential PET-MAD searched for the face's reconstruction and the film's placing, and DFT relaxed the lowest that it found, with the ceramic's lower half held and the film's outer layers rigid. There is no dipole correction. Each material's crystal and surface energy, and an insulator's band edges, were calculated once beforehand, and aren't among this design's timed runs.", "check_against_measurements": {"summary": "This method failed its check. On 45 pairs that would react, changes in the work of adhesion were 1.3 J/m² from those of liquid drops, mostly read at second hand, where 0.45 was allowed and predicting none gives 0.94. Under half of the large changes had the right sign. The drops' works were divided by 0.78, for temperature. A real drop lies on the products of its reaction, while this film lies on the unreacted crystal. The angle was not scored, and the height and any barrier are unchecked.", "properties": {}}, "warnings": ["The pair was screened for reactions by a potential with no spin, which can miss this metal's."], "work_of_adhesion_J_per_m2": 3.87, "work_to_part_J_per_m2": 3.87, "work_to_part_before_sides_relax_J_per_m2": 4.92, "work_to_part_by_PET_MAD_J_per_m2": 4.2, "given_back_as_sides_relax_J_per_m2": {"film": 0.62, "ceramic": 0.43}, "contact_angle_degrees": 59, "metal_surface_energy_J_per_m2": 2.55, "ceramic_surface_energy_mean_of_both_faces_J_per_m2": 3.33, "first_layer_above_highest_ceramic_atom_angstrom": 1.69, "first_layer_to_nearest_ceramic_atom": {"Co–Mo": {"least_angstrom": 2.29, "mean_angstrom": 2.55, "film_atoms": 22, "film_atoms_near_the_least": 16, "near_means_within_angstrom": 0.35}, "Co–C": {"least_angstrom": 2.02, "mean_angstrom": 3.0, "film_atoms": 22, "film_atoms_near_the_least": 5, "near_means_within_angstrom": 0.35}}, "in_the_top_angstrom_of_a_cell_of_the_bare_face": "4 Mo and 2 C", "area_angstrom2": 119.5, "film_principal_strains": [0.0433, -0.0102], "angle_as_laid_between_film_shortest_in_plane_bond_and_face_shortest_repeat_degrees": 16.4, "k_mesh": [3, 2, 1], "crystals": ["Mo₂C is indexed in Pbcn, with a = 4.718 Å, b = 6.040 Å, c = 5.197 Å, as DFT relaxed it. It started from the Materials Project's entry mp-1552, which PET-MAD relaxed first."], "structure_relaxed_by_PET_MAD": {"cell_angstrom": [[-7.664, 5.197, 0.0], [-7.664, -10.395, 0.0], [0.0, 0.0, 28.359]], "elements": ["Mo", "Mo", "Mo", "Mo", "Mo", "Mo", "Mo", "Mo", "Mo", "Mo", "Mo", "Mo", "C", "C", "C", "C", "C", "C", "C", "C", "C", "C", "C", "C", "Mo", "Mo", "Mo", "Mo", "Mo", "Mo", "Mo", "Mo", "Mo", "Mo", "Mo", "Mo", "Mo", "Mo", "Mo", "Mo", "Mo", "Mo", "Mo", "Mo", "Mo", "Mo", "Mo", "Mo", "C", "C", "C", "C", "C", "C", "C", "C", "C", "C", "C", "C", "Mo", "Mo", "Mo", "Mo", "Mo", "Mo", "Mo", "Mo", "Mo", "Mo", "Mo", "Mo", "Mo", "Mo", "Mo", "Mo", "Mo", "Mo", "Mo", "Mo", "Mo", "Mo", "Mo", "Mo", "C", "C", "C", "C", "C", "C", "C", "C", "C", "C", "C", "C", "Mo", "Mo", "Mo", "Mo", "Mo", "Mo", "Mo", "Mo", "Mo", "Mo", "Mo", "Mo", "Co", "Co", "Co", "Co", "Co", "Co", "Co", "Co", "Co", "Co", "Co", "Co", "Co", "Co", "Co", "Co", "Co", "Co", "Co", "Co", "Co", "Co", "Co", "Co", "Co", "Co", "Co", "Co", "Co", "Co", "Co", "Co", "Co", "Co", "Co", "Co", "Co", "Co", "Co", "Co", "Co", "Co", "Co", "Co", "Co", "Co", "Co", "Co", "Co", "Co", "Co", "Co", "Co", "Co", "Co", "Co", "Co", "Co", "Co", "Co", "Co", "Co", "Co", "Co", "Co", "Co", "Co", "Co", "Co", "Co", "Co", "Co", "Co", "Co", "Co", "Co", "Co", "Co", "Co", "Co", "Co", "Co", "Co", "Co", "Co", "Co", "Co", "Co"], "positions_angstrom": [[-11.03, -2.988, 5.5], [-3.366, 2.209, 5.5], [-3.366, -2.988, 5.5], [-14.864, -4.809, 5.5], [-7.199, 0.388, 5.5], [-7.199, -4.809, 5.5], [-8.489, -2.085, 6.356], [-8.489, -7.283, 6.356], [-8.489, 3.112, 6.356], [-4.656, -5.712, 6.356], [-12.32, -5.712, 6.356], [-4.656, -0.514, 6.356], [-10.36, -1.188, 5.951], [-10.36, -6.386, 5.951], [-2.696, -1.188, 5.951], [-6.528, -6.607, 5.952], [-6.528, 3.788, 5.952], [-6.528, -1.41, 5.952], [-7.717, -3.892, 7.166], [-7.717, -9.089, 7.166], [-7.717, 1.306, 7.166], [-11.549, -3.905, 7.166], [-3.885, 1.293, 7.166], [-3.885, -3.905, 7.166], [-9.634, -4.823, 7.127], [-1.97, 0.374, 7.127], [-9.634, 0.374, 7.127], [-13.467, -2.974, 7.127], [-5.802, 2.224, 7.127], [-5.802, -2.974, 7.127], [-6.932, -5.63, 8.102], [-14.597, -5.63, 8.102], [-6.932, -0.432, 8.102], [-10.766, -2.167, 8.102], [-10.766, -7.365, 8.102], [-3.101, -2.167, 8.102], [-8.235, -2.992, 8.992], [-8.235, -8.189, 8.992], [-8.235, 2.206, 8.992], [-12.068, -4.805, 8.992], [-4.404, 0.393, 8.992], [-4.404, -4.805, 8.992], [-5.556, -7.382, 9.909], [-5.556, 3.013, 9.909], [-5.556, -2.185, 9.909], [-9.388, -0.414, 9.909], [-9.388, -5.612, 9.909], [-1.724, -0.414, 9.909], [-7.485, -6.497, 9.95], [-7.485, 3.898, 9.95], [-7.485, -1.299, 9.95], [-11.317, -1.299, 9.95], [-11.317, -6.497, 9.95], [-3.652, -1.299, 9.95], [-12.503, -3.902, 10.884], [-4.82, 1.296, 10.881], [-4.808, -3.866, 10.866], [-8.638, -3.899, 10.836], [-8.664, -9.113, 10.878], [-8.638, 1.314, 10.879], [-14.421, -4.796, 10.918], [-6.741, 0.404, 10.932], [-6.72, -4.791, 10.895], [-10.585, -3.027, 10.878], [-10.581, -8.22, 10.892], [-2.89, -2.983, 10.931], [-11.677, -0.345, 11.767], [-11.725, -5.608, 11.817], [-4.064, -0.414, 11.829], [-7.869, -2.212, 11.779], [-7.878, -7.431, 11.805], [-7.887, 3.022, 11.862], [-13.004, -3.069, 12.769], [-5.308, 2.162, 12.749], [-5.321, -3.03, 12.765], [-9.133, -4.836, 12.648], [-1.482, 0.45, 12.783], [-9.134, 0.438, 12.754], [-6.378, -5.57, 13.514], [-14.119, -5.562, 13.831], [-6.437, -0.386, 13.626], [-10.245, -2.249, 13.442], [-10.258, -7.397, 13.648], [-2.614, -2.224, 13.679], [-12.152, -1.266, 13.53], [-12.196, -6.448, 13.631], [-4.556, -1.347, 13.715], [-8.37, -1.288, 13.602], [-8.298, -6.538, 13.625], [-8.366, 3.879, 13.716], [-9.551, -3.851, 14.482], [-9.708, -8.844, 15.111], [-9.569, 1.265, 14.68], [-13.389, -3.877, 14.825], [-5.765, 1.197, 14.767], [-5.819, -4.039, 14.832], [-7.634, -3.014, 14.532], [-7.669, -8.205, 14.765], [-7.665, 2.156, 14.792], [-11.386, -4.768, 14.713], [-3.82, 0.415, 14.558], [-3.85, -4.752, 14.672], [-8.807, -0.598, 15.531], [-8.546, -5.43, 15.35], [-1.243, -0.388, 15.499], [-12.259, -2.187, 15.351], [-4.929, 2.993, 15.403], [-5.024, -2.238, 15.62], [-18.286, -4.258, 16.887], [-15.959, -3.791, 17.121], [-18.678, -6.551, 16.916], [-16.399, -7.149, 17.151], [-14.472, -5.675, 16.796], [-22.082, -9.404, 16.714], [-19.761, -9.327, 17.118], [-17.561, -8.964, 16.569], [-14.274, -7.895, 17.118], [-12.041, -7.655, 17.608], [-25.378, -12.452, 16.298], [-22.958, -11.994, 17.063], [-20.753, -11.429, 17.133], [-18.35, -11.243, 16.919], [-15.297, -9.901, 17.13], [-20.654, -4.744, 16.668], [-21.286, -13.904, 16.863], [-18.82, -13.637, 17.116], [-16.523, -13.23, 16.896], [-22.203, -6.865, 16.865], [-19.679, -15.812, 17.025], [-25.024, -10.219, 17.267], [-19.468, -5.42, 18.854], [-17.009, -5.159, 18.745], [-20.264, -7.688, 18.759], [-17.841, -7.394, 18.958], [-15.281, -6.826, 19.027], [-23.32, -10.534, 18.907], [-20.952, -10.039, 18.984], [-18.409, -9.729, 18.911], [-16.089, -9.089, 18.993], [-13.511, -8.817, 19.006], [-18.413, -3.299, 19.044], [-24.01, -12.845, 18.956], [-21.6, -12.511, 18.98], [-19.174, -12.061, 18.949], [-16.649, -11.527, 18.713], [-21.893, -5.86, 18.935], [-22.316, -14.839, 18.927], [-19.901, -14.396, 18.982], [-17.429, -13.889, 19.006], [-22.67, -8.199, 18.854], [-13.063, -6.257, 18.982], [-25.992, -11.297, 18.957], [-18.448, -4.461, 20.856], [-16.009, -3.988, 20.856], [-19.145, -6.823, 20.856], [-16.706, -6.351, 20.856], [-14.267, -5.878, 20.856], [-22.28, -9.658, 20.856], [-19.842, -9.186, 20.856], [-17.403, -8.713, 20.856], [-14.964, -8.241, 20.856], [-12.526, -7.768, 20.856], [-25.416, -12.493, 20.856], [-22.977, -12.021, 20.856], [-20.538, -11.548, 20.856], [-18.1, -11.076, 20.856], [-15.661, -10.603, 20.856], [-20.887, -4.933, 20.856], [-21.235, -13.911, 20.856], [-18.796, -13.438, 20.856], [-16.358, -12.966, 20.856], [-21.583, -7.296, 20.856], [-19.493, -15.801, 20.856], [-24.719, -10.131, 20.856], [-19.493, -5.406, 22.859], [-17.054, -4.933, 22.859], [-20.19, -7.768, 22.859], [-17.751, -7.296, 22.859], [-15.313, -6.823, 22.859], [-23.325, -10.603, 22.859], [-20.887, -10.131, 22.859], [-18.448, -9.658, 22.859], [-16.009, -9.186, 22.859], [-13.571, -8.713, 22.859], [-18.796, -3.043, 22.859], [-24.022, -12.966, 22.859], [-21.584, -12.493, 22.859], [-19.145, -12.021, 22.859], [-16.706, -11.548, 22.859], [-21.932, -5.878, 22.859], [-22.28, -14.856, 22.859], [-19.842, -14.383, 22.859], [-17.403, -13.911, 22.859], [-22.629, -8.241, 22.859], [-12.874, -6.351, 22.859], [-25.764, -11.076, 22.859]]}, "structure_relaxed_by_DFT": {"cell_angstrom": [[-7.664, 5.197, 0.0], [-7.664, -10.395, 0.0], [0.0, 0.0, 28.359]], "elements": ["Mo", "Mo", "Mo", "Mo", "Mo", "Mo", "Mo", "Mo", "Mo", "Mo", "Mo", "Mo", "C", "C", "C", "C", "C", "C", "C", "C", "C", "C", "C", "C", "Mo", "Mo", "Mo", "Mo", "Mo", "Mo", "Mo", "Mo", "Mo", "Mo", "Mo", "Mo", "Mo", "Mo", "Mo", "Mo", "Mo", "Mo", "Mo", "Mo", "Mo", "Mo", "Mo", "Mo", "C", "C", "C", "C", "C", "C", "C", "C", "C", "C", "C", "C", "Mo", "Mo", "Mo", "Mo", "Mo", "Mo", "Mo", "Mo", "Mo", "Mo", "Mo", "Mo", "Mo", "Mo", "Mo", "Mo", "Mo", "Mo", "Mo", "Mo", "Mo", "Mo", "Mo", "Mo", "C", "C", "C", "C", "C", "C", "C", "C", "C", "C", "C", "C", "Mo", "Mo", "Mo", "Mo", "Mo", "Mo", "Mo", "Mo", "Mo", "Mo", "Mo", "Mo", "Co", "Co", "Co", "Co", "Co", "Co", "Co", "Co", "Co", "Co", "Co", "Co", "Co", "Co", "Co", "Co", "Co", "Co", "Co", "Co", "Co", "Co", "Co", "Co", "Co", "Co", "Co", "Co", "Co", "Co", "Co", "Co", "Co", "Co", "Co", "Co", "Co", "Co", "Co", "Co", "Co", "Co", "Co", "Co", "Co", "Co", "Co", "Co", "Co", "Co", "Co", "Co", "Co", "Co", "Co", "Co", "Co", "Co", "Co", "Co", "Co", "Co", "Co", "Co", "Co", "Co", "Co", "Co", "Co", "Co", "Co", "Co", "Co", "Co", "Co", "Co", "Co", "Co", "Co", "Co", "Co", "Co", "Co", "Co", "Co", "Co", "Co", "Co"], "positions_angstrom": [[-11.03, -2.988, 5.5], [-3.366, 2.209, 5.5], [-3.366, -2.988, 5.5], [-14.864, -4.809, 5.5], [-7.199, 0.388, 5.5], [-7.199, -4.809, 5.5], [-8.489, -2.085, 6.356], [-8.489, -7.283, 6.356], [-8.489, 3.112, 6.356], [-4.656, -5.712, 6.356], [-12.32, -5.712, 6.356], [-4.656, -0.514, 6.356], [-10.36, -1.188, 5.951], [-10.36, -6.386, 5.951], [-2.696, -1.188, 5.951], [-6.528, -6.607, 5.952], [-6.528, 3.788, 5.952], [-6.528, -1.41, 5.952], [-7.717, -3.892, 7.166], [-7.717, -9.089, 7.166], [-7.717, 1.306, 7.166], [-11.549, -3.905, 7.166], [-3.885, 1.293, 7.166], [-3.885, -3.905, 7.166], [-9.634, -4.823, 7.127], [-1.97, 0.374, 7.127], [-9.634, 0.374, 7.127], [-13.467, -2.974, 7.127], [-5.802, 2.224, 7.127], [-5.802, -2.974, 7.127], [-6.932, -5.63, 8.102], [-14.597, -5.63, 8.102], [-6.932, -0.432, 8.102], [-10.766, -2.167, 8.102], [-10.766, -7.365, 8.102], [-3.101, -2.167, 8.102], [-8.235, -2.992, 8.992], [-8.235, -8.189, 8.992], [-8.235, 2.206, 8.992], [-12.068, -4.805, 8.992], [-4.404, 0.393, 8.992], [-4.404, -4.805, 8.992], [-5.556, -7.382, 9.909], [-5.556, 3.013, 9.909], [-5.556, -2.185, 9.909], [-9.388, -0.414, 9.909], [-9.388, -5.612, 9.909], [-1.724, -0.414, 9.909], [-7.485, -6.497, 9.95], [-7.485, 3.898, 9.95], [-7.485, -1.299, 9.95], [-11.317, -1.299, 9.95], [-11.317, -6.497, 9.95], [-3.652, -1.299, 9.95], [-12.472, -3.91, 10.88], [-4.814, 1.302, 10.869], [-4.805, -3.904, 10.859], [-8.644, -3.897, 10.873], [-8.648, -9.089, 10.863], [-8.637, 1.308, 10.878], [-14.409, -4.78, 10.897], [-6.744, 0.421, 10.898], [-6.744, -4.781, 10.883], [-10.583, -3.016, 10.901], [-10.581, -8.211, 10.89], [-2.906, -3.017, 10.878], [-11.706, -0.395, 11.803], [-11.709, -5.615, 11.823], [-4.04, -0.389, 11.799], [-7.89, -2.192, 11.803], [-7.906, -7.398, 11.819], [-7.888, 3.014, 11.818], [-13.021, -3.003, 12.71], [-5.317, 2.228, 12.702], [-5.362, -2.989, 12.673], [-9.182, -4.83, 12.689], [-1.516, 0.402, 12.687], [-9.188, 0.409, 12.708], [-6.466, -5.548, 13.547], [-14.177, -5.565, 13.71], [-6.496, -0.362, 13.64], [-10.334, -2.246, 13.609], [-10.299, -7.479, 13.755], [-2.662, -2.208, 13.647], [-12.229, -1.26, 13.642], [-12.188, -6.416, 13.668], [-4.584, -1.257, 13.605], [-8.421, -1.325, 13.616], [-8.367, -6.585, 13.676], [-8.406, 3.866, 13.677], [-9.608, -3.879, 14.589], [-9.836, -8.719, 15.503], [-9.63, 1.312, 14.646], [-13.467, -3.897, 14.626], [-5.77, 1.286, 14.622], [-5.804, -3.919, 14.59], [-7.68, -3.02, 14.618], [-7.737, -8.297, 14.788], [-7.69, 2.144, 14.672], [-11.494, -4.725, 14.746], [-3.799, 0.483, 14.548], [-3.886, -4.749, 14.698], [-8.815, -0.417, 15.411], [-8.64, -5.487, 15.362], [-1.373, -0.307, 15.351], [-12.719, -2.19, 15.389], [-4.995, 2.995, 15.393], [-4.998, -2.222, 15.357], [-18.639, -4.183, 17.109], [-16.244, -3.749, 17.239], [-19.178, -6.447, 17.263], [-16.783, -6.343, 17.522], [-14.405, -5.692, 16.915], [-22.441, -9.392, 17.19], [-19.929, -8.935, 17.34], [-17.654, -8.409, 16.512], [-15.049, -7.94, 17.17], [-12.646, -7.653, 17.67], [-25.566, -12.263, 16.746], [-22.983, -11.851, 17.262], [-20.663, -11.202, 17.382], [-18.282, -10.931, 17.176], [-15.674, -10.2, 17.5], [-21.146, -4.703, 16.494], [-21.469, -13.781, 17.313], [-18.964, -13.305, 17.296], [-16.54, -12.767, 17.227], [-21.856, -6.999, 17.257], [-19.7, -15.704, 17.243], [-25.013, -9.908, 17.395], [-19.831, -5.215, 19.144], [-17.352, -4.821, 19.228], [-20.484, -7.617, 19.207], [-18.093, -7.21, 19.243], [-15.5, -6.685, 19.327], [-23.569, -10.464, 19.183], [-21.181, -9.975, 19.293], [-18.704, -9.57, 19.2], [-16.39, -8.929, 19.232], [-13.908, -8.669, 19.255], [-18.94, -2.931, 19.328], [-24.27, -12.803, 19.156], [-21.799, -12.392, 19.267], [-19.366, -11.906, 19.236], [-16.946, -11.409, 19.193], [-22.186, -5.764, 19.314], [-22.588, -14.744, 19.169], [-20.085, -14.262, 19.219], [-17.648, -13.764, 19.291], [-22.906, -8.109, 19.214], [-13.193, -6.156, 19.269], [-26.031, -11.009, 19.191], [-18.62, -4.265, 21.248], [-16.181, -3.792, 21.248], [-19.316, -6.627, 21.248], [-16.878, -6.155, 21.248], [-14.439, -5.682, 21.248], [-22.452, -9.462, 21.248], [-20.013, -8.99, 21.248], [-17.574, -8.517, 21.248], [-15.136, -8.045, 21.248], [-12.697, -7.572, 21.248], [-25.587, -12.297, 21.248], [-23.148, -11.825, 21.248], [-20.71, -11.352, 21.248], [-18.271, -10.88, 21.248], [-15.832, -10.407, 21.248], [-21.058, -4.737, 21.248], [-21.406, -13.715, 21.248], [-18.968, -13.242, 21.248], [-16.529, -12.77, 21.248], [-21.755, -7.1, 21.248], [-19.665, -15.605, 21.248], [-24.89, -9.935, 21.248], [-19.665, -5.21, 23.251], [-17.226, -4.737, 23.251], [-20.361, -7.572, 23.251], [-17.923, -7.1, 23.251], [-15.484, -6.627, 23.251], [-23.497, -10.407, 23.251], [-21.058, -9.935, 23.251], [-18.62, -9.462, 23.251], [-16.181, -8.99, 23.251], [-13.742, -8.517, 23.251], [-18.968, -2.847, 23.251], [-24.194, -12.77, 23.251], [-21.755, -12.297, 23.251], [-19.316, -11.825, 23.251], [-16.878, -11.352, 23.251], [-22.103, -5.682, 23.251], [-22.452, -14.66, 23.251], [-20.013, -14.187, 23.251], [-17.574, -13.715, 23.251], [-22.8, -8.045, 23.251], [-13.045, -6.155, 23.251], [-25.936, -10.88, 23.251]]}, "notes_on_the_results": {"warnings": ["By PET-MAD's energies of known phases, these two would react, by 0.16 eV an atom. This is their contact before any new phase has grown."]}, "run_times": ["search of a film's placings with PET-MAD (196 atoms): 300 s on 16 vCPUs (AMD EPYC).", "r²SCAN+rVV10 relaxation of a slab, 2 runs (196 atoms): 2,467 to 4,913 s each on 60 vCPUs (Intel Xeon).", "r²SCAN+rVV10 relaxation of a slab, 5 runs (88 to 108 atoms): 188 to 4,923 s each on 16 vCPUs (Intel Xeon)."]}